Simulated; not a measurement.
{"formula": "CuInGa", "space_group": "P4_2/mmc", "property": "optical response and colour of a metal", "method": {"name": "r²SCAN", "program": "dft", "known_error": "In our tests on 21 metals, its reflectance near 633 nm missed the measured one by 4 percentage points in the median, but by 19 to 28 in copper, TiN and AuAl₂, and in an earlier test by 38 in VN."}, "notes": ["The spectrum is that of independent particles, without local fields or spin–orbit coupling. The free electrons' damping isn't calculated, but taken as 0.1 eV. The transitions between bands are smeared by 0.1 eV, and their lifetimes, which would smooth peaks and dips, are left out.", "A reflectance is a flat surface's at normal incidence, and the colour is that of its mirror reflection in daylight. They and ε are means over polarisations. The film is free-standing and has that mean ε, and the sunlight is AM1.5G. The sphere is far smaller than the wavelength, and a value for a range is a mean over photon energy.", "r²SCAN puts the filled d bands of Cu too high, so any transitions from them begin too low, in a true metal by some tenths of an eV.", "The lowest plasmon is taken as the first energy at which ε₁ rises through zero with an ε₂ under 2, or under 5 if that zero is sharp. The strongest peak of energy loss can lie far higher. Over 8 eV ε₁ often grazes zero, so the plasmon can be many eV wide, and another zero could have counted. Its energy hasn't been tested against measurement."], "values": {"unscreened_plasma_energy_of_free_electrons_eV": 8.5, "least_unscreened_plasma_energy_over_polarisations_eV": 8.36, "polarisation_of_plasmon_and_onset": "none, as they are those of the mean ε", "lowest_plasmon_eV": 12.96, "interband_onset_eV": null, "reflectance_percent": {"450 nm": 79, "550 nm": 76, "633 nm": 73, "650 nm": 71}, "permittivity_at_633_nm": {"ε1": -19, "ε2": 31}, "interband_ε2": {"0.5 eV": 51, "0.75 eV": 37, "1 eV": 26, "1.25 eV": 15, "1.5 eV": 16, "2 eV": 29, "3 eV": 8.0, "5 eV": 4.9}, "plasmonic_quality_−ε1/ε2_at_633_nm": 0.61, "colour_CIELAB": {"L*": 90, "a*": 0, "b*": -2, "C*": 2}, "sunlight_absorbed_by_an_opaque_piece_percent": 21, "daylight_through_a_10_nm_film_percent": 14, "width_of_hyperbolic_range_eV": 0.0, "absorption_of_a_small_sphere_in_water_um2_per_um3": {"400 to 700 nm": 8.2, "700 to 1350 nm": 3.2}, "mean_interband_ε2_from_800_to_2500_nm": 26}, "structure": {"cell": {"a": 4.246, "c": 6.132}, "sites": [["Cu", "2c", 0, 0.5, 0], ["In", "2e", 0, 0, 0.25], ["Ga", "2f", 0.5, 0.5, 0.25]], "relaxed_in": "r²SCAN", "starting_structure": "a calculated one from the Open Quantum Materials Database"}, "ground_state": {"method": "r²SCAN", "program": "dft", "energy_above_hull_meV_per_atom": 50, "magnetic_order": "none"}, "notes_on_the_results": {"notes": ["The free electrons' plasma energy is 8.50 eV (8.6 across c and 8.4 along c). With the transitions between bands, the lowest plasmon lies at 12.96 eV, where the mean ε₁ rises through zero and ε₂, with the free electrons' part, is 0.51.", "Up to 8 eV, the mean ε₂ of the transitions between bands has local peaks of 31 at 1.8 eV and 4.9 at 5.0 eV. It is already over 1 at 0.3 eV, the lowest energy that is looked at, so no onset is given. A clear window, in which it stays under 1 just above the plasmon, is looked for only where the plasmon lies under 5 eV.", "At 633 nm, depending on the polarisation, it reflects 70% across c and 79% along c, a contrast of 9 points.", "Between 0.5 and 5 eV, a small sphere of it in water absorbs with its most prominent peak at 1.56 eV, where its cross-section for each volume is 7.1 μm² per μm³ and ε is −8.9 + 22i for the polarisation that absorbs most. By 5 eV that cross-section has risen further, to 107. The sphere's plasmon needs ε₁ near −3.5 and a small ε₂."]}, "run_times": {"this_property": ["r²SCAN single point with independent-particle optics (6 atoms, 490 k-points, 245-point k-mesh for the optics, 80 bands, k·p interpolation between the k-points): 37 s on 4 vCPUs (Intel Xeon)."]}}